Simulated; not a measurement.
{"formula": "CsBa2SnS4Cl", "space_group": "P2_1/c", "property": "the band gap in LAK, TASK, mTASK or HLE17, semilocal stand-ins for a hybrid", "method": {"name": "a meta-GGA made for gaps, starting from the crystal as relaxed in r²SCAN+rVV10", "program": "VASP 6.6.1", "settings": {"functional": "LAK"}, "run_in": "LAK", "in_general": "Each meta-GGA is self-consistent on the ground state's structure and magnetic order, without spin–orbit coupling. Against measured gaps, our mean signed errors for s–p semiconductors and for insulators over 4.5 eV were: TASK +0.1 and −0.5 eV, mTASK +0.4 and +0.5, LAK −0.2 and −2.4, HLE17 −0.3 and −1.7, and r²SCAN −0.6 and −2.5. All were low for oxides with empty d shells, and TASK averaged −0.7 in oxides and fluorides. VASP gives the levels, and our own scripts find the band edges. Any check in GPAW calls Libxc through a wrapper of our own for LAK and HLE17, and makes some of its PAW files afresh."}, "structure": {"cell": {"a": 9.986, "b": 8.824, "c": 12.534, "beta": 90.74}, "sites": [["Cs", "4e", 0.0214, 0.0844, 0.328], ["Ba", "4e", 0.2473, 0.6032, 0.4769], ["Ba", "4e", 0.4798, 0.0936, 0.3219], ["Sn", "4e", 0.2576, 0.1883, 0.5995], ["S", "4e", 0.06, 0.1746, 0.0582], ["S", "4e", 0.2809, 0.1279, 0.7852], ["S", "4e", 0.2828, 0.5387, 0.9991], ["S", "4e", 0.4466, 0.1585, 0.0619], ["Cl", "4e", 0.2832, 0.6713, 0.7262]], "relaxed_in": "r²SCAN+rVV10", "starting_structure": "a measured one from the Crystallography Open Database"}, "values": {"band_gap_in_LAK_in_eV": 3.49, "excess_of_the_least_direct_gap_over_the_band_gap_in_LAK_in_eV": 0.02}, "notes_on_the_results": {"notes": ["Band gap in LAK, by VASP, on the structure that r²SCAN+rVV10 gave: 3.49 eV, indirect, from Γ to the zone-boundary point k = (0, 0.5, 0). The least direct gap is 3.51 eV, at a point near k = (0.02, 0.44, 0.17). Here k is in the reciprocal axes of the conventional cell.", "Band gap in r²SCAN+rVV10 itself, by our DFT code in the ground state: 3.14 eV, indirect, from Γ to a point near k = (0.01, 0.44, 0.07)."]}, "run_times": {"this_calculation": ["VASP, LAK ground state and band-edge search (36 atoms, 12 k-points): 2.3 h on 16 vCPUs (Intel Xeon)."]}}